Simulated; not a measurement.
{"property": "capture of carriers at a defect's level", "host": "zinc-blende GaAs", "formula": "GaAs", "space_group": "F-43m", "defect": "Au on a site of Ga", "symbol": "Au_Ga", "level": "(+1/0)", "series": ["Capture at the levels of Au_Ga in zinc-blende GaAs", "Capture at the (+1/0) level of Au_Ga in zinc-blende GaAs, alone and with a neighbouring defect", "Capture at the (+1/0) level of defects on a site of Ga in zinc-blende GaAs", "Capture at the (+1/0) level of Au on a cation's site, in several hosts"], "method": "Every value is calculated by DFT, and not measured, in our plane-wave PAW DFT code. Each is under its method's name: the screened hybrid HSE06; DD-r²SCAN, which is r²SCAN with a share of 1/ε∞ = 0.086 of unscreened exact exchange; the middle-range hybrid HISS; or plain r²SCAN, whose gap is too narrow. The cell has 216 sites, on r²SCAN's lattice, with one mean-value k-point and smooth cutoffs centred on 330 eV (HSE06 and HISS) and 420 eV (DD-r²SCAN and r²SCAN). The defect's runs and the band edges take large frozen cores for As. Each charge's start came from a search of many sites, shapes and spins in r²SCAN and HSE06. HSE06 relaxed those starts. To find two states that a downhill path joins, one charge's structure is then given the other charge and relaxed. Each method relaxed both states at those spins, and followed each along the line through the minima, with closed shells kept unpolarised. Lower electronic states were searched for at both minima's structures, and not at the other points. The points take a looser SCF tolerance than the default, which moved a test's energy by under 0.2 meV. Where the carrier leaves its orbital on the defect, the difference of the two curves is extended as a straight line. Levels have Kumagai and Oba's correction (Phys. Rev. B 89, 195205), and count from that method's own band edges. The ions beyond the cell are added, as a second vibration that a point charge displaces, to the relaxation energies, Huang–Rhys factors, light, barriers and cross-sections. Cross-sections follow Alkauskas, Yan and Van de Walle (Phys. Rev. B 90, 075202), on each method's anharmonic curves. All take HSE06's electron–phonon coupling with the bands within 26 meV of the edge, uncorrected for the cell's charge, and a point charge's Sommerfeld factor at HSE06's harmonic mean mass. That analysis is by our own code. There is no spin–orbit coupling, dispersion term, vibrational entropy or narrowing of the gap by vibrations.", "lab_check": {"result": "This kind missed most of the marks that were set before it was compared with measurements. Only its levels passed. The figures are HSE06's, mostly for Si, Ge and GaN, and no gate oxide or silicon nitride was checked.", "levels": "Passed in HSE06 and DD-r²SCAN, and missed in the other two. 55 of 57 were found, and missed by 0.13 eV on average (10% of the gap), and by up to 0.67. DD-r²SCAN's missed by 0.13, HISS's by 0.18 and r²SCAN's by 0.28. Differences within a host missed by 0.14 eV, which is 90% of their mean size, though those over 0.2 eV had the right sign in 93% of pairs. The only three in oxides (Ga₂O₃ and ZnO) were all about 0.4 eV too shallow (34 to 71% of their depth). HSE06's gaps of GaN and AlN are 8% too narrow, and the other hybrids' 5 to 16% too wide. Oxides' gaps may be further off.", "relaxation_energies": "Missed. 20 were too large by 0.17 eV on average (53% of the measured mean), as an offset and not a factor, and the other hybrids' were larger still. In GaN about 0.07 eV of that comes from how the measured ones are defined. Changes within a host were good to 28%, and those over 0.1 eV had the right sign in 96% of pairs. Ten phonon energies were 37% too low, largely as they leave out the ions beyond the cell.", "light": "Missed. All 16 energies were too low, by 0.45 eV on average (17%; DD-r²SCAN's missed by 12% and HISS's by 11%) and by up to 1.3 in ZnO, though changes over 0.2 eV within a host all had the right sign. Ten widths in GaN were within 11% on average, but their order was unreliable.", "cross_sections": "Missed badly. 30 of 44 got a value. The 16 that release under three times their relaxation energy were off by a median factor of 10, and by up to 10⁵. The other 14 were off by a median factor of about 6,000, and by up to 10¹⁰ or more, nearly all too low, as were all 7 at attractive centres.", "barriers": "Missed. The cross-sections' own had a value for only 11, which missed by 0.02 eV on average, or as much as their size. Of the 16 classical barriers on the curves, 8 were under 0.1 eV, and the rest were 0.12 to 2.3 eV. So a high barrier or a small cross-section here doesn't show that the real capture is slow."}, "known_error": "A random sample, of 69 levels of 25 defects, was repeated in HSE06 in a cell about twice as large, at one k-point. In gaps over 2 eV the levels moved by 0.3% of the gap on average, the relaxation energies by 1.5% of their mean and the barriers by 5% of theirs. In narrower gaps those were 1.3%, 7% and 27%, the last mostly in a few cases. Cross-sections typically moved under twofold, but at worst by over 10⁵ (in Ge). By the later, fuller set of those repeats, about one in nine distances between the minima, and one in seven Huang–Rhys factors, moved by 10% or more. Searching 26 crossings in all coordinates changed their barriers by about 20% of their mean, and lowered 5 by over 0.1 eV. In a small cell, VASP's HSE06 repeated 172 sums of the two relaxation energies to 0.3% of their mean in the wider gaps, and to 0.5% in the narrower. In one more it ended in another electronic state, and was 55% higher. A barrier that rests on an extended curve is rough. Searching 47 defects again, with three times the random moves, found a state that was over 0.1 eV lower at 5 of their 154 stable charges (3%), all in oxides.", "definitions": "Q is the mass-weighted distance along the straight line from the higher charge's minimum (x = 0) to the lower's (x = 1). A charge's relaxation energy is its energy at the other's structure above its own minimum. Its phonon energy is from the cell's curvature along Q about that minimum, and its Huang–Rhys factor counts the phonons in its relaxation. A barrier on the curves is the least classical energy at which the two states meet, with the carrier at its band's edge. Tunnelling or a crossing off the line can make a real activation energy far lower, and a repulsive centre's field adds to it. Marcus's is (released − λ)²/4λ, for the mean relaxation energy λ, where the two are within twofold. A capture is inverted if it releases more than the final charge's relaxation energy. Light's energies are vertical ones, between the level and that band's edge. They're given where they lie in the gap and both charges keep the carrier on the defect, and don't show that it glows. A width is at half height, for a Gaussian. It takes one vibration along the line for all those in the cell, and so is narrower than they would give wherever soft and stiff ones both take part. A cross-section is for direct capture by many phonons alone, into one final structure, and is the coefficient over √(3kT/m), with the density-of-states mass. It leaves out capture through excited or hydrogen-like states, other vibrations, Auger capture and light, so a real one can be far larger. The carrier is taken to be in its band, though many oxides trap holes by themselves. A host's atom between the sites, with an empty site beside it, has sometimes just swung aside by about 1 Å, with its bonds whole. A small v is a vacancy.", "notes_with_values_in_HSE06_unless_they_name_another_method": ["Some of these results are doubtful; see the notes after them."], "band_gap_eV": {"HSE06": 1.35, "DD-r²SCAN": 1.35, "HISS": 1.72, "r²SCAN": 0.96}, "level_above_valence_band_eV": {"HSE06": -0.04, "DD-r²SCAN": 0.0, "HISS": 0.03, "r²SCAN": -0.11}, "distance_between_the_minima_u½Å": {"HSE06": 2.94, "DD-r²SCAN": 2.87, "HISS": 2.82, "r²SCAN": 2.75}, "longest_move_of_an_atom_Å": {"HSE06": 0.12, "DD-r²SCAN": 0.12, "HISS": 0.12, "r²SCAN": 0.11}, "part_of_each_relaxation_energy_from_ions_beyond_the_cell_eV": 0.01, "states": [{"charge": 1, "net_spin_μB": 3, "structure_in_HSE06": "One Au lies on a 4-fold site of Ga, with 4 As at 2.51 to 2.53 Å.", "relaxation_is_a_rough_one_from_an_extended_curve_in": "r²SCAN", "relaxation_energy_eV": {"HSE06": 0.13, "DD-r²SCAN": 0.12, "HISS": 0.15, "r²SCAN": 0.11}, "phonon_energy_meV": {"HSE06": 11, "DD-r²SCAN": 11, "HISS": 12, "r²SCAN": 10}, "Huang_Rhys_factor": {"HSE06": 11.0, "DD-r²SCAN": 11.0, "HISS": 12.0, "r²SCAN": 9.6}}, {"charge": 0, "net_spin_μB": 2, "structure_in_HSE06": "One Au lies on a 4-fold site of Ga, with 4 As at 2.47 to 2.52 Å.", "relaxation_energy_eV": {"HSE06": 0.14, "DD-r²SCAN": 0.13, "HISS": 0.15, "r²SCAN": 0.12}, "phonon_energy_meV": {"HSE06": 11, "DD-r²SCAN": 11, "HISS": 12, "r²SCAN": 11}, "Huang_Rhys_factor": {"HSE06": 11.0, "DD-r²SCAN": 11.0, "HISS": 12.0, "r²SCAN": 9.8}}], "electron_capture": {"reaction": "Au_Ga(+1) + e⁻ → Au_Ga(0)", "centre": "attractive", "energy_released_eV": {"HSE06": 1.38, "DD-r²SCAN": 1.34, "HISS": 1.69, "r²SCAN": 1.07}, "barrier_rests_on_an_extended_curve_in": "HSE06, DD-r²SCAN, HISS and r²SCAN", "barrier_on_the_curves_eV": {"HSE06": "over 2.5", "DD-r²SCAN": "over 2.5", "HISS": "over 2.5", "r²SCAN": 1.95}, "Marcus's_barrier_eV": {"HSE06": "over 2.5", "DD-r²SCAN": "over 2.5", "HISS": "over 2.5", "r²SCAN": 2.06}, "emitted_light_eV": {"HSE06": 1.25, "DD-r²SCAN": 1.21, "HISS": 1.53, "r²SCAN": 0.96}, "its_width_at_0_K_eV": {"HSE06": 0.1, "DD-r²SCAN": 0.1, "HISS": 0.11, "r²SCAN": 0.09}, "doubts_on_the_cross_section": "In HSE06 the capture releases over three times its relaxation energy, where one vibration gives far too little, and other routes usually take over. An attractive centre often captures much faster through its hydrogen-like states.", "direct_multiphonon_cross_section_at_300_K_cm²": {"HSE06": "under 1e-24", "DD-r²SCAN": "under 1e-24", "HISS": "under 1e-24", "r²SCAN": "under 1e-24"}, "in_HSE06": {"coupling_eV_per_u½Å": 0.0063, "coupling_taken_at": "Au_Ga(+1)", "Sommerfeld_factor_at_300_K": 3.2}}, "hole_capture": {"reaction": "Au_Ga(0) + h⁺ → Au_Ga(+1)", "centre": "neutral", "energy_released_eV": {"HSE06": -0.04, "DD-r²SCAN": 0.0, "HISS": 0.03, "r²SCAN": -0.11}, "barrier_on_the_curves_eV": {"HSE06": 0.05, "DD-r²SCAN": 0.03, "HISS": 0.02, "r²SCAN": 0.11}, "Marcus's_barrier_eV": {"HSE06": 0.05, "DD-r²SCAN": 0.03, "HISS": 0.02, "r²SCAN": 0.11}, "absorbed_light_that_frees_the_carrier_eV": {"HSE06": 0.1, "DD-r²SCAN": 0.13, "HISS": 0.18}, "direct_multiphonon_cross_section_at_300_K_cm²": {"HSE06": 8.5e-16, "DD-r²SCAN": 3.8e-15, "HISS": 5.5e-15}, "its_range_among_the_hybrids_in_decades": 0.8, "in_HSE06": {"coupling_eV_per_u½Å": 0.018, "coupling_taken_at": "Au_Ga(+1)", "Sommerfeld_factor_at_300_K": 1.0, "coefficient_at_300_K_cm³_per_s": 1.3e-08, "cross_section_cm²": {"150 K": 2.2e-16, "450 K": 1.2e-15}, "its_activation_energy_near_300_K_eV": 0.03}}, "agreement_between_methods": {"the_level_lies": {"outside the gap": "HSE06 and r²SCAN", "in the gap's lower half": "DD-r²SCAN and HISS"}, "the_lower_barrier_on_the_curves_is": {"the hole's": "HSE06, DD-r²SCAN, HISS and r²SCAN"}, "the_electron's_capture_is": {"inverted": "HSE06, DD-r²SCAN, HISS and r²SCAN"}, "the_hole's_capture_is": {"not inverted": "HSE06, DD-r²SCAN, HISS and r²SCAN"}, "range_of_λ_among_the_hybrids_as_percent_of_its_mean": 17}, "atoms_in_HSE06": {"orbital_that_takes_the_carrier": "By Löwdin's projections at x = 0.5 and one k-point, which can make like atoms differ, it has 34% on As4 (mostly p) and 13% on Au1 (mostly d), and 10% on the half of the atoms that is furthest from the defect.", "bonds_and_near_distances_that_change_most_Å_from_+1_to_0": ["As4–Au1 2.531 → 2.470", "Ga4–As4 2.464 → 2.424", "Ga3–As4 2.464 → 2.424", "Ga5–As4 2.463 → 2.424", "Ga1–As2 2.457 → 2.427", "As3–Ga2 2.457 → 2.428"], "columns": "atom | place at x = 0, in Å from the defect's middle | move to x = 1, in Å | moments at x = 0 and 1, in μB | Bader charges likewise", "nearest_atoms": ["Au1 | 0.00 0.00 0.00 | -0.07 0.07 -0.07 | 0.46 0.34 | -0.24 -0.26", "As1 | 1.43 1.49 1.43 | 0.01 -0.08 0.01 | 0.26 0.24 | -0.54 -0.54", "As2 | -1.49 -1.44 1.43 | 0.08 -0.01 0.01 | 0.26 0.24 | -0.54 -0.54", "As3 | 1.43 -1.44 -1.49 | 0.01 -0.01 0.08 | 0.26 0.24 | -0.54 -0.54", "As4 | -1.46 1.46 -1.46 | -0.03 0.04 -0.04 | 0.32 0.04 | -0.51 -0.64", "Ga1 | -0.01 -2.83 2.82 | 0.01 -0.02 0.02 | 0.03 0.01 | 0.81 0.81", "Ga2 | 2.82 -2.83 -0.01 | 0.02 -0.02 0.01 | 0.03 0.01 | 0.81 0.81", "Ga3 | -2.86 2.86 0.00 | -0.01 0.01 -0.06 | 0.03 0.01 | 0.81 0.81", "Ga4 | 0.00 2.86 -2.86 | -0.06 0.01 -0.01 | 0.03 0.01 | 0.81 0.81", "Ga5 | -2.86 -0.01 -2.86 | -0.01 0.06 -0.01 | 0.03 0.01 | 0.81 0.81"]}, "curves_in_HSE06": {"columns": "x | Q in u½Å | the cell's energy in eV above its own minimum, of Au_Ga(+1) | of Au_Ga(0). Brackets mark a point that the curve leaves out, as one charge's electrons are changing their state there or before it, and a dash one that wasn't obtained.", "points": ["-4.86 | -14.28 | 2.575 | –", "-3.51 | -10.31 | 1.386 | –", "-2.28 | -6.69 | 0.596 | –", "-1.10 | -3.23 | 0.140 | (0.366)", "0.00 | 0.00 | 0.000 | 0.122", "0.25 | 0.73 | 0.007 | 0.069", "0.50 | 1.47 | 0.029 | 0.031", "0.75 | 2.20 | 0.065 | 0.008", "1.00 | 2.94 | 0.115 | 0.000", "2.06 | 6.04 | (0.312) | 0.147", "3.13 | 9.18 | – | 0.610", "4.19 | 12.31 | – | 1.407", "5.30 | 15.56 | – | 2.606"]}, "host_crystal": {"primitive_cell_Å": ["2.8340 -2.8341 0.0000", "-2.8340 0.0000 -2.8340", "2.8340 2.8341 0.0000"], "supercell_matrix": [[3, 6, 3], [3, 0, 3], [3, 0, -3]], "nearest_image_Å": 17, "means_over_directions_in_r²SCAN": {"optical_permittivity": 11.67, "static_permittivity": 13.6, "mean_longitudinal_optical_phonon_meV": 36}, "masses_of_one_band_and_valley_in_HSE06": {"electron": {"density_of_states": 0.061, "harmonic_mean": 0.061}, "hole": {"density_of_states": 0.58, "harmonic_mean": 0.13}}}, "notes_on_the_results": {"notes_with_values_in_HSE06_unless_they_name_another_method": ["In the search for starts Au_Ga(+1) had another spin within 0.1 eV, so its spin is undecided.", "In r²SCAN the search's lowest Au_Ga(+1) had a net spin of 1 μB, but that method's values here are at HSE06's spin.", "In the search for starts Au_Ga(0) had another spin within 0.1 eV, so its spin is undecided.", "In HSE06 and r²SCAN the level lies outside the gap, so one of the two charges would give up its carrier to a band.", "In this host bonds that should be equal can come out slightly unequal. "]}, "run_times": ["HSE06 relaxation and search for lower electronic states in our DFT code, 3 runs (216 atoms): 35 to 52 s each on one H100.", "HSE06 in our DFT code: both charges' relaxations, the points of both curves, and the searches for lower electronic states (216 atoms): 467 s on one H100.", "HSE06 relaxation of the perfect supercell, and band edges in the primitive cell, in our DFT code (216 atoms): 11 s on one H200.", "HSE06 electron–phonon couplings with the band edges in our DFT code (216 atoms): 277 s on one H100.", "DD-r²SCAN in our DFT code: both charges' relaxations, the points of both curves, and the searches for lower electronic states (216 atoms): 536 s on one H100.", "DD-r²SCAN relaxation of the perfect supercell, and band edges in the primitive cell, in our DFT code (216 atoms): 17 s on one H200.", "HISS in our DFT code: both charges' relaxations, the points of both curves, and the searches for lower electronic states (216 atoms): 551 s on one H100.", "HISS relaxation of the perfect supercell, and band edges in the primitive cell, in our DFT code (216 atoms): 22 s on one H200.", "r²SCAN in our DFT code: both charges' relaxations, the points of both curves, and the searches for lower electronic states (216 atoms): 3,129 s on 32 vCPUs (AMD EPYC 9755).", "r²SCAN relaxation of the perfect supercell, and band edges in the primitive cell, in our DFT code (216 atoms): 30 s on 32 vCPUs (AMD EPYC)."]}